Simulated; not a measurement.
{"formula": "V2Fe5SiB2", "space_group": "P4/mbm", "property": "orbital make-up of the electronic states", "method": {"name": "r²SCAN, with Löwdin's projections of the states", "program": "our DFT code", "known_error": "In our tests on 61 crystals, our DFT code and VASP agreed within 0.05 eV on a centre and 1 point on a share nine times in ten, but another choice of orbitals often changes a share by 10 to 60% of itself, and typically moves a centre by 0.1 eV, or by 0.3 for an early metal's d and 0.7 for a metal's p."}, "notes": ["Our DFT code projects the states on free atoms' orbitals, made orthogonal by Löwdin's method, and our own script averages over energy, so counts and shares are approximate.", "A shell's centre is the mean energy of the middle 80% of its filled states, over all its element's atoms, and its marks are the means around their 10% and 90% points. Its count includes its share of the bonds, so a formally empty shell has one too.", "Energies are from the Fermi level, and states are counted down to −12 eV, or −17 for V 3d, Si 3p and B 2p. A shell may have gaps between its marks, so its centre is a mean and needn't be a level. Weight in a distant band can pull a mark far out, and the centre too.", "Densities of states are of both spins, and are converged to about 5%, except beside narrow peaks and in dips. Those at the Fermi level are averaged over about 0.1 eV, so beside a steep edge they take in its tail.", "The rest of the states lies in shells that aren't named, such as most elements' outer s, or in no orbital, as between the atoms. Most metals' empty p shells aren't projected on, so their neighbours' counts and shares take in part of that weight.", "The remaining notes are on the crystal's structure and ground state.", "r²SCAN puts the magnetic metals Cr, Fe and Co too low in energy beside many of their compounds, so one that has been made can seem unstable, most of all where that element is among its competing phases."], "caution": "The crystal's structure or ground state is in some doubt; see the notes after the results.", "values": {"filled_shells": {"V 3d": {"electrons_per_atom": 3.8, "centre_eV": -2.39, "lower_mark_eV": -4.9, "upper_mark_eV": -0.7}, "Fe 3d": {"electrons_per_atom": 7.0, "centre_eV": -2.21, "lower_mark_eV": -4.8, "upper_mark_eV": -0.6}, "Si 3p": {"electrons_per_atom": 2.9, "centre_eV": -4.7, "lower_mark_eV": -8.0, "upper_mark_eV": -2.3}, "B 2p": {"electrons_per_atom": 2.7, "centre_eV": -4.6, "lower_mark_eV": -7.0, "upper_mark_eV": -2.3}}, "states_at_the_fermi_level_per_eV_per_atom": 0.28, "mean_states_per_eV_per_atom_in_ranges_from_the_fermi_level": {"−1.5 to 0 eV": 1.03, "−0.3 to 0 eV": 0.45, "0 to 0.3 eV": 0.31, "0 to 1.5 eV": 0.94}, "shares_at_the_fermi_level_percent": {"Fe 3d": 65, "V 3d": 25, "B 2p": 3, "Si 3p": 1, "the rest": 6}, "states_at_the_fermi_level_per_eV_per_atom_of_its_element": {"V 3d": 0.34, "Fe 3d": 0.36, "Si 3p": 0.036, "B 2p": 0.042}}, "structure": {"cell": {"a": 8.4, "c": 2.743}, "sites": [["V", "4g", 0.1755, 0.6755, 0], ["Fe", "2c", 0, 0.5, 0.5], ["Fe", "8j", 0.0693, 0.2126, 0.5], ["Si", "2a", 0, 0, 0], ["B", "4g", 0.376, 0.876, 0]], "relaxed_in": "r²SCAN", "starting_structure": "a calculated one from the Alexandria database"}, "ground_state": {"method": "r²SCAN", "program": "our DFT code", "energy_above_hull_meV_per_atom": 184, "magnetic_order": "antiferromagnetic", "kind_of_order_is_decided_in_this_method": false}, "notes_on_the_results": {"notes": ["Within 1.5 eV of the Fermi level the density of states, per eV and atom and averaged over about 0.1 eV, is highest (1.69) at +1.15 eV. Within 1.5 eV of the Fermi level it is lowest (0.23) at +0.40 eV.", "The remaining notes are on the crystal's structure and ground state.", "The magnetic order is undecided, since the lowest states are too close to rank with confidence. DFT often gives a metal weak moments that the real one lacks, so this one's may not be real."]}, "run_times": {"this_property": ["Our DFT code, r²SCAN single point with density of states (20 atoms, 325 k-points, 1,536-point k-mesh for the density of states, spin-polarised): 5.6 min on 16 vCPUs (AMD EPYC)."]}}